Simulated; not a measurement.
{"material": "amorphous Hf₀.₈Nb₀.₂O₂.₁ on GaN", "family": "amorphous insulators on GaN and silicon carbide", "design": {"channel": "GaN", "host": "Hf", "guest": "Nb", "share": 0.2, "nitrogen": 0}, "what": "one cell of amorphous Hf₀.₈Nb₀.₂O₂.₁", "formula": "Hf24Nb6O63", "method": "Quenched from the melt with the learned potential PET-MAD, which also gave the vibrations, and relaxed with its cell in r²SCAN (our DFT code). The gap with vibrations is from one snapshot, so its difference from the gap at rest is noisy. A gap is at Γ. It passes over one filled level for every 20 anions, and up to as many empty ones that are spread over fewer than ten atoms. The optical permittivity is from r²SCAN in VASP.", "check_against_measurements": {"summary": "Barriers for holes were compared with 18 photoemission values from three groups, mostly of simple oxides on GaN. A change of insulator within one group's values was 0.63 eV off, against 1.03 eV for predicting no change, but among the metal oxides alone it was hardly better than predicting no change. Barriers for electrons failed the same check (1.6 eV off, no better than no change), and oxynitrides, the interface's own dipole and the other properties are unchecked.", "properties": {"barrier for holes": {"bar": "missed, with an error in a change of 0.63 eV, where 0.5 was allowed and predicting no change gives 1.03", "least_change_taken_as_resolved": "0.65 eV"}}, "failed": {"barrier for electrons": "an error in a change of 1.63 eV, against a bar of 0.50 and 1.60 for predicting no change"}}, "known_limit": "Against 12 measured cases on GaN and SiC, ten of this method's conduction edges were within about 0.8 eV, as often high as low. MgO's was about 3 eV too low, and that of an oxide of Al and Ti 1.5 eV too high. So a change in the barrier for electrons between insulators was no better than predicting none.", "caveats": ["By our own rule, a cell is partly crystallised if its cations' strongest Bragg peak is over half a perfect crystal's. Glassy ones have 0.15 to 0.4 of it, and some lie between.", "The hybrid's gaps of these glasses can miss those of real films by about 2 eV either way. Silica's is 9.9 eV against a measured 8.9 (Afanas'ev and Stesmans, 2000), and MgO's barriers on GaN are 2.3 eV for holes and 0.1 for electrons, against a measured 1.2 and 2.8 (Supardan and colleagues, 2019)."], "quench_ps": 13.8, "partly_crystallised": false, "density_g_cm3": 7.074, "optical_permittivity_zz": 3.712, "gap_ev": {"r2scan": 4.07, "hse06": 5.18, "dielectric_dependent_pbe0": 6.138, "dielectric_dependent_pbe0_with_vibrations": 5.583}, "cations": {"Hf": {"anions_around": 6.292, "median_bond_angstrom": 2.098}, "Nb": {"anions_around": 5.333, "median_bond_angstrom": 1.936}}, "largest_force_left_ev_angstrom": 0.048, "structure_from_learned_potential": {"lattice_angstrom": [[11.057, 0.0, 0.0], [0.0, 11.057, 0.0], [0.0, 0.0, 11.057]], "sites_fractional": [["O", 0.4961, 0.359, 0.3542], ["Hf", 0.6083, 0.9501, 0.9802], ["O", 0.1672, 0.2543, 0.2431], ["O", 0.6505, 0.3359, 0.0967], ["O", 0.9409, 0.2604, 0.7776], ["O", 0.9953, 0.0613, 0.8852], ["O", 0.9478, 0.5016, 0.95], ["O", 0.133, 0.4181, 0.6375], ["Hf", 0.8111, 0.6084, 0.5355], ["Hf", 0.4023, 0.72, 0.5418], ["Hf", 0.8792, 0.6281, 0.2091], ["Hf", 0.5001, 0.3591, 0.1698], ["O", 0.3232, 0.4154, 0.5026], ["O", 0.3973, 0.7456, 0.0853], ["O", 0.7816, 0.7879, 0.5217], ["Hf", 0.8222, 0.3564, 0.6787], ["Nb", 0.7714, 0.1021, 0.5399], ["Hf", 0.5294, 0.2155, 0.7867], ["O", 0.1742, 0.1388, 0.703], ["O", 0.9107, 0.7235, 0.9912], ["O", 0.923, 0.4174, 0.183], ["O", 0.9096, 0.7892, 0.2819], ["O", 0.2352, 0.0171, 0.1783], ["Hf", 0.3104, 0.304, 0.3595], ["O", 0.7403, 0.4485, 0.835], ["Nb", 0.2287, 0.9668, 0.7198], ["Nb", 0.1053, 0.583, 0.6649], ["Hf", 0.8129, 0.1291, 0.8686], ["O", 0.8542, 0.2358, 0.0], ["O", 0.2106, 0.7955, 0.1867], ["O", 0.0235, 0.676, 0.7957], ["O", 0.4686, 0.5741, 0.6696], ["Hf", 0.0873, 0.6384, 0.9703], ["Hf", 0.9626, 0.8764, 0.8854], ["O", 0.7312, 0.57, 0.1198], ["Hf", 0.8107, 0.4001, 0.0409], ["O", 0.3023, 0.9042, 0.579], ["O", 0.8398, 0.7986, 0.7748], ["Hf", 0.281, 0.2925, 0.6353], ["O", 0.3646, 0.3236, 0.0448], ["O", 0.6089, 0.1003, 0.4928], ["O", 0.6938, 0.4491, 0.5676], ["O", 0.6987, 0.2235, 0.7209], ["O", 0.1232, 0.8188, 0.9704], ["Hf", 0.5732, 0.6637, 0.067], ["O", 0.9064, 0.5204, 0.6745], ["O", 0.2402, 0.6596, 0.6095], ["O", 0.5273, 0.8577, 0.573], ["O", 0.3071, 0.8922, 0.8435], ["O", 0.4584, 0.5923, 0.917], ["Nb", 0.5787, 0.5428, 0.8002], ["O", 0.3903, 0.9723, 0.3648], ["Hf", 0.5156, 0.4493, 0.5142], ["Hf", 0.2934, 0.8953, 0.0309], ["O", 0.4419, 0.9954, 0.0354], ["O", 0.5828, 0.8712, 0.8265], ["O", 0.0787, 0.9022, 0.7292], ["O", 0.5069, 0.386, 0.8554], ["O", 0.5048, 0.6135, 0.4446], ["O", 0.1305, 0.2982, 0.0237], ["O", 0.2319, 0.5367, 0.0554], ["Hf", 0.3287, 0.4559, 0.9146], ["Hf", 0.1029, 0.4196, 0.1613], ["O", 0.8282, 0.567, 0.3671], ["O", 0.8001, 0.9658, 0.9479], ["Hf", 0.4445, 0.0283, 0.5287], ["Hf", 0.3068, 0.6347, 0.2109], ["Hf", 0.6852, 0.8387, 0.6844], ["O", 0.2724, 0.3116, 0.8166], ["Hf", 0.0993, 0.2075, 0.8596], ["O", 0.0561, 0.6036, 0.1621], ["O", 0.6352, 0.8213, 0.1034], ["O", 0.8501, 0.2493, 0.5322], ["Nb", 0.2452, 0.8996, 0.3211], ["O", 0.3108, 0.1746, 0.4891], ["O", 0.3144, 0.7364, 0.374], ["Nb", 0.2597, 0.1808, 0.1065], ["O", 0.6263, 0.1275, 0.9163], ["O", 0.1102, 0.9199, 0.4138], ["O", 0.4683, 0.5406, 0.1718], ["O", 0.2426, 0.4685, 0.2788], ["O", 0.2255, 0.0969, 0.9608], ["Hf", 0.8439, 0.6216, 0.84], ["O", 0.4206, 0.0927, 0.7038], ["O", 0.3955, 0.2051, 0.2234], ["Hf", 0.945, 0.8393, 0.4419], ["O", 0.8643, 0.0071, 0.4429], ["O", 0.1958, 0.5509, 0.8311], ["O", 0.9957, 0.6771, 0.5341], ["O", 0.7758, 0.0087, 0.6841], ["O", 0.6931, 0.6475, 0.6912], ["O", 0.6687, 0.6502, 0.9104], ["O", 0.469, 0.3153, 0.6395]]}, "structure_after_r2scan": {"lattice_angstrom": [[10.563, 0.176, -0.149], [0.176, 11.207, 0.02], [-0.149, 0.02, 11.603]], "sites_fractional": [["O", 0.5121, 0.3639, 0.3645], ["Hf", 0.6061, 0.9503, 0.9633], ["O", 0.1944, 0.2432, 0.2198], ["O", 0.6293, 0.4116, 0.0772], ["O", 0.9345, 0.2727, 0.7995], ["O", 0.9942, 0.0749, 0.8949], ["O", 0.9447, 0.5198, 0.939], ["O", 0.1281, 0.4063, 0.6414], ["Hf", 0.7927, 0.5998, 0.5384], ["Hf", 0.3963, 0.7197, 0.5387], ["Hf", 0.9048, 0.5889, 0.2483], ["Hf", 0.4973, 0.3878, 0.1853], ["O", 0.3077, 0.3996, 0.4869], ["O", 0.3905, 0.7474, 0.0874], ["O", 0.77, 0.7792, 0.5231], ["Hf", 0.8157, 0.3545, 0.6858], ["Nb", 0.7668, 0.0961, 0.5348], ["Hf", 0.5073, 0.22, 0.7861], ["O", 0.1634, 0.1398, 0.7051], ["O", 0.9216, 0.7347, 0.9627], ["O", 0.942, 0.4163, 0.1596], ["O", 0.9106, 0.7588, 0.2978], ["O", 0.2424, 0.0033, 0.1797], ["Hf", 0.3243, 0.2859, 0.3527], ["O", 0.7354, 0.4581, 0.8279], ["Nb", 0.2348, 0.9748, 0.7274], ["Nb", 0.1011, 0.5738, 0.6573], ["Hf", 0.8054, 0.1505, 0.8822], ["O", 0.8221, 0.2552, 0.0091], ["O", 0.1891, 0.7916, 0.1839], ["O", 0.0302, 0.6748, 0.7761], ["O", 0.4585, 0.5792, 0.6751], ["Hf", 0.0936, 0.6366, 0.9403], ["Hf", 0.9611, 0.89, 0.8799], ["O", 0.7622, 0.5923, 0.1324], ["Hf", 0.8089, 0.429, 0.0292], ["O", 0.2962, 0.899, 0.595], ["O", 0.8409, 0.8116, 0.7685], ["Hf", 0.2724, 0.2811, 0.6238], ["O", 0.3778, 0.3169, 0.0548], ["O", 0.5952, 0.1037, 0.4878], ["O", 0.6856, 0.4458, 0.5763], ["O", 0.6915, 0.2333, 0.7422], ["O", 0.1338, 0.8144, 0.9582], ["Hf", 0.5817, 0.6608, 0.0709], ["O", 0.9008, 0.5195, 0.6728], ["O", 0.234, 0.6489, 0.595], ["O", 0.523, 0.8556, 0.5661], ["O", 0.3134, 0.926, 0.8635], ["O", 0.4524, 0.583, 0.9321], ["Nb", 0.5653, 0.5484, 0.8076], ["O", 0.3794, 0.9596, 0.3726], ["Hf", 0.5035, 0.4456, 0.5171], ["Hf", 0.283, 0.8846, 0.0399], ["O", 0.4363, 0.0162, 0.0531], ["O", 0.5761, 0.8733, 0.8173], ["O", 0.0796, 0.9113, 0.7399], ["O", 0.501, 0.3914, 0.845], ["O", 0.517, 0.6132, 0.4635], ["O", 0.1386, 0.3538, 0.9751], ["O", 0.229, 0.5476, 0.0498], ["Hf", 0.3221, 0.435, 0.9179], ["Hf", 0.1332, 0.4032, 0.1437], ["O", 0.827, 0.5324, 0.3867], ["O", 0.793, 0.976, 0.9408], ["Hf", 0.435, 0.023, 0.5265], ["Hf", 0.2931, 0.6306, 0.209], ["Hf", 0.6779, 0.8419, 0.6787], ["O", 0.2972, 0.2891, 0.8075], ["Hf", 0.1091, 0.2168, 0.8617], ["O", 0.1003, 0.5688, 0.2305], ["O", 0.6259, 0.8258, 0.0817], ["O", 0.8497, 0.238, 0.5541], ["Nb", 0.2347, 0.8875, 0.3161], ["O", 0.3016, 0.1654, 0.4839], ["O", 0.3104, 0.7294, 0.3689], ["Nb", 0.3293, 0.143, 0.1119], ["O", 0.6027, 0.1288, 0.9134], ["O", 0.1037, 0.9068, 0.4129], ["O", 0.4814, 0.5684, 0.1945], ["O", 0.3018, 0.4402, 0.2465], ["O", 0.2233, 0.1281, 0.9822], ["Hf", 0.8389, 0.6348, 0.8262], ["O", 0.4107, 0.0925, 0.6913], ["O", 0.442, 0.2045, 0.2344], ["Hf", 0.9364, 0.8242, 0.4454], ["O", 0.8581, 0.996, 0.443], ["O", 0.2048, 0.5406, 0.8191], ["O", 0.9881, 0.6644, 0.5331], ["O", 0.7582, 0.01, 0.6705], ["O", 0.6857, 0.6548, 0.6981], ["O", 0.6712, 0.6471, 0.9166], ["O", 0.4623, 0.3134, 0.6348]]}, "run_times": ["r²SCAN and HSE06 on the channel's crystal in our DFT code (4 atoms): 11 s on 16 vCPUs (Intel Xeon).", "melt, quench and vibrations of the glass with PET-MAD, 6 runs (93 atoms): 2,270 to 2,633 s each on 4 vCPUs (AMD EPYC).", "r²SCAN relaxation of the glass in our DFT code, 6 runs (93 atoms): 191 to 855 s each on 16 vCPUs (AMD EPYC, Intel Xeon).", "levels of the glass in our DFT code, once with HSE06 and twice with dielectric-dependent PBE0, 6 runs (93 atoms): 351 to 581 s each on 16 vCPUs (AMD EPYC).", "melt and quench of the insulator on the channel with PET-MAD, 10 runs (270 atoms): 647 to 4,005 s each on 16 vCPUs (AMD EPYC, Intel Xeon).", "r²SCAN relaxation of the stack in our DFT code, 10 runs (360 atoms): 388 to 1,574 s each on 16 vCPUs (AMD EPYC, Intel Xeon)."]}